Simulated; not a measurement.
{"formula": "SrSnV2O8", "space_group": "C2/c", "property": "point defect", "of": {"defect": "Cr on Sn's site"}, "method": {"name": "r²SCAN supercell at one k-point, searched from several starting structures in PBEsol, corrected for its size, and set against HSE06's band edges", "program": "VASP 6.6.1, with our DFT code for the band edges and the permittivity, and pydefect 0.10.1 for the correction", "known_error": "Twenty-nine levels of Ti to Cu, nearly all in tetrahedral semiconductors, were 0.2 eV from measured ones on average, but both in gaps of over 3.5 eV were 0.8 too high; formation energies were 0.5 eV off for Schottky and Frenkel pairs, nearly all in halides, and a like calculation of neutral oxygen vacancies was 0.8 eV off."}, "notes": ["Charges from +2 to −2 were calculated, in a supercell of 96 atoms whose images lie 10.3 Å apart. There, at one mean-value k-point, away from Γ, VASP relaxed 26 defect structures with PBEsol, and then, with r²SCAN, the best at each charge that the defect held. A relaxation stops, often at its first step in the second functional, once it is predicted to gain under 4 meV more in the first or 8 meV in the second, and that gain is counted. One that runs out of steps may have up to 50 meV left. The size correction (after Kumagai and Oba) uses a static permittivity of 7.3 to 10.4 by axis.", "Only the nearest neighbours are listed, so longer bonds may be left out.", "The remaining notes are on the crystal's structure and ground state.", "In our tests on thirteen oxides of pentavalent V, the gap in r²SCAN was from 13% narrower than the measured one to 30% wider, and more often wider."], "caution": "Some of these results are doubtful; see the notes after them.", "values": {"stable_charges": null, "transition_levels": null, "formation_energy_with_fermi_level_at_valence_band_top_eV": null, "formation_energy_with_fermi_level_in_mid_gap_eV": null}, "structure": {"cell": {"a": 16.718, "b": 5.669, "c": 8.583, "beta": 118.91}, "sites": [["Sr", "4e", 0, 0.6724, 0.25], ["Sn", "4c", 0.25, 0.25, 0], ["V", "8f", 0.1404, 0.2327, 0.2611], ["O", "8f", 0.0396, 0.2804, 0.087], ["O", "8f", 0.1375, 0.0408, 0.8557], ["O", "8f", 0.1589, 0.4722, 0.4033], ["O", "8f", 0.2254, 0.2254, 0.2083]], "relaxed_in": "r²SCAN", "starting_structure": "a guess, made by putting other elements into another crystal's structure, and relaxing or resizing it with learned potentials"}, "ground_state": {"method": "r²SCAN", "program": "our DFT code", "energy_above_hull_meV_per_atom": 0, "magnetic_order": "none"}, "notes_on_the_results": {"notes": ["The band edges are HSE06's, by our DFT code, 4.9 eV apart. Aligned by the mean electrostatic potential, HSE06's valence-band top lies 0.72 eV below r²SCAN's, and its conduction-band bottom 0.49 eV above r²SCAN's, whose gap is 3.65 eV with the supercell's settings. These values leave out spin–orbit coupling, which hardly changes the ground state's gap. Unless it is said below, a deep level stays put while those edges move, so its depth changes by that edge's shift.", "The defect's levels aren't settled, since at a charge of −2 a run didn't finish or didn't settle.", "The study goes on without counting those runs of the defect, so none of the numbers below is settled. That leaves no calculated state at a charge of −2, though one there may be stable. It may lie far lower, so any formation energy below may be far too high, and any charge beyond those that were calculated is a guess. As the Fermi level rises through the gap, the defect's charge goes from +2 to +1, then 0, then −1. (+2/+1) lies 0.54 eV above the valence-band top and 4.31 eV below the conduction-band bottom. (+1/0) lies 1.34 eV above the valence-band top and 3.52 eV below the conduction-band bottom. (0/−1) lies 2.38 eV above the valence-band top and 2.47 eV below the conduction-band bottom.", "At a charge of +2, it has 6 O at 1.79 to 1.85 Å, where Sn had 6 O at 2.02 to 2.07 Å. At a charge of +1, with one unpaired electron and 78% of the atoms' spin on one Cr, it has 6 O at 1.80 to 1.88 Å, where Sn had 6 O at 2.02 to 2.07 Å. At a charge of 0, with two unpaired electrons and 84% of the atoms' spin on one Cr, it has 6 O at 1.86 to 1.96 Å, where Sn had 6 O at 2.02 to 2.07 Å. At a charge of −1, with three unpaired electrons and 87% of the atoms' spin on one Cr, it has 6 O at 1.92 to 1.98 Å, where Sn had 6 O at 2.02 to 2.07 Å.", "Formation energy, not settled: 0.60 eV with the Fermi level in mid-gap (−1.23 eV at the valence-band top and −1.83 eV at the conduction-band bottom), under the conditions of growth that favour the defect most, with chemical potentials, counted from the elements at 0 K, of −4.55 eV for Cr and −3.41 eV for Sn, in equilibrium with O₂ gas at 1000 K and 1 bar, solid SnO₂ from the Materials Project, solid Cr₂V₄O₁₃ from the Materials Project and solid Sr₂V₂O₇ from the Materials Project. Where the energy is below zero, the defect would form until it had moved the Fermi level.", "At a charge of 0 the defect can capture an electron from the conduction-band bottom, which frees 2.47 eV. Its luminescence isn't settled, since its levels aren't, so these numbers are only for information. The atoms then move, by 1.3 amu^½ Å in mass-weighted distance, and give 0.71 eV to phonons, so the emission peaks at 1.77 eV. Of that relaxation, 0.27 eV is the correction for the cell's size, mostly for the ions' polarisation beyond it. The motion and its forces are only those within the cell. By the forces that set off that motion, the phonons' mean energy is 92 meV, and so the Huang–Rhys factor is 7.7. That makes the band 0.60 eV wide at half its height in the cold, and 0.62 eV at 300 K. The two states' parabolas cross 1.1 eV up, which is the classical barrier to capture without light. Any error in HSE06's gap passes into these energies.", "At a charge of 0 at least one starting structure didn't settle, or rearranged the whole cell, and is left out. Where Cr has a partly filled d or f shell, its levels are less sure, since r²SCAN misplaces such a shell."]}, "run_times": {"this_property": ["Our DFT code, HSE06 single point with band energies (24 atoms, 16 k-points, bands at 2 k-points): 61 s on 16 vCPUs (Intel Xeon).", "Our DFT code, r²SCAN single point with band energies (24 atoms, 60 k-points, bands at 4 k-points): 9 s on 16 vCPUs (Intel Xeon).", "Our DFT code, r²SCAN DFPT Γ-point phonons, permittivity and Born charges with their ground state (24 atoms, 24 k-points, further k-points of its own for the field's response): 54 s on 16 vCPUs (Intel Xeon).", "pydefect, finite-size charge corrections, 25 runs: 2 to 4 s each on 4 vCPUs, summing to 66 s.", "Its runs, timed or not, include those on the perfect crystal, and any on an element, but not those behind its hull of competing phases."]}}